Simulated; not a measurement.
{"material": "amorphous Si₁₉Sb₆Te₅₁.₈Se₂₃.₂", "family": "chalcogenide glasses", "design": {"Ge": 0, "As": 0, "Sb": 6, "Si": 19, "Ga": 0, "chalcogens": {"Te": 69, "Se": 31}}, "nominal_atomic_percent": {"Si": 19, "Sb": 6, "Te": 51.75, "Se": 23.25}, "method": "One small cell of this glass, which a learned potential quenched from the melt. r²SCAN-D3 in the DFT code relaxed the atoms without spin, in a cell whose volume the potential had set, and HSE06 was run on the result. A gap lies between a cell's highest filled and lowest empty levels at Γ. The gap without tail states leaves about four orbitals per hundred atoms out of each band. The formation energy is from the elements' crystals, with no correction. The quench is many orders of magnitude faster than any real melt's, and the glass has no hydrogen or pores, so a deposited film may be denser or lighter. This composition may crystallise or unmix when it is really melted. In tests r²SCAN-D3 lowered the potential's resting cells by 20 to 75 meV/atom, so the potential's structures are approximate. No glass with Sb and without Ge was compared with measurements. In such selenides this potential has given Sb four Se at 2.72 Å, where measured Ge–Ga–Sb–Se glasses have three at 2.58 Å, so this network may be its artefact.", "check_against_measurements": "None of these values has been checked against measurements.", "atoms_in_the_cell": {"Sb": 6, "Se": 18, "Si": 15, "Te": 41}, "shows_crystalline_order": false, "formation_energy_ev_per_atom": -0.094, "r2scan_gap_ev": 1.034, "r2scan_gap_without_tail_states_ev": 1.492, "hse06_gap_ev": 1.468, "hse06_gap_without_tail_states_ev": 1.936, "relaxation": {"converged": true, "steps": 38, "energy_change_ev": -2.761, "largest_force_left_ev_per_angstrom": 0.049}, "structure_from_the_learned_potential": {"cubic_cell_side_angstrom": 14.164, "positions_angstrom": {"Sb": [[10.877, 8.16, 7.181], [13.916, 1.459, 4.945], [10.762, 3.593, 12.304], [2.449, 4.022, 5.418], [8.833, 6.207, 9.831], [5.997, 6.618, 1.092]], "Se": [[13.786, 13.195, 7.869], [8.646, 12.352, 3.993], [3.035, 0.807, 8.217], [0.614, 0.855, 10.922], [11.032, 1.054, 9.765], [12.612, 6.311, 7.846], [13.843, 7.597, 11.26], [12.117, 1.548, 13.298], [7.595, 0.903, 13.432], [12.597, 4.167, 10.515], [13.691, 9.851, 8.326], [12.249, 9.667, 0.304], [8.896, 6.479, 7.247], [5.592, 3.9, 12.685], [2.292, 1.756, 4.205], [5.716, 8.892, 2.409], [2.03, 7.363, 8.275], [4.058, 0.505, 12.089]], "Si": [[13.128, 11.7, 13.85], [11.63, 13.975, 7.967], [6.885, 8.836, 11.781], [7.231, 13.489, 0.903], [3.517, 12.855, 7.43], [8.076, 0.151, 2.931], [1.724, 9.57, 7.723], [5.456, 1.719, 13.402], [12.57, 0.406, 11.373], [5.95, 10.404, 0.734], [10.548, 12.857, 5.127], [0.021, 5.353, 11.619], [0.761, 0.869, 8.625], [3.404, 4.498, 13.1], [14.024, 7.676, 8.965]], "Te": [[2.192, 2.865, 0.409], [11.652, 7.934, 4.375], [0.63, 5.55, 3.888], [14.011, 5.043, 14.119], [5.999, 12.665, 6.987], [14.092, 2.931, 7.408], [7.976, 3.406, 9.66], [6.313, 1.316, 4.216], [4.895, 12.614, 1.399], [8.221, 7.548, 13.472], [10.3, 11.885, 7.47], [4.639, 5.019, 3.666], [4.757, 9.823, 12.724], [3.349, 6.759, 0.019], [3.115, 11.078, 9.191], [9.168, 7.648, 3.321], [6.171, 7.15, 10.067], [11.322, 5.765, 14.057], [8.787, 5.054, 4.194], [6.823, 3.391, 7.174], [12.559, 13.413, 1.497], [5.741, 12.856, 11.139], [5.201, 6.96, 5.494], [8.452, 3.858, 1.742], [2.146, 9.838, 5.256], [2.453, 12.579, 5.144], [1.402, 11.586, 13.282], [10.718, 1.112, 5.955], [4.637, 1.946, 1.647], [1.916, 10.66, 1.661], [8.313, 11.28, 0.316], [6.833, 0.112, 9.041], [11.958, 12.125, 11.654], [10.041, 1.657, 2.365], [10.398, 8.914, 10.428], [12.903, 3.625, 3.424], [14.141, 8.668, 1.736], [12.559, 11.937, 3.886], [2.313, 4.63, 10.817], [8.201, 10.563, 10.46], [4.785, 5.217, 7.642]]}}, "structure_relaxed_by_dft": {"cubic_cell_side_angstrom": 14.164, "positions_angstrom": {"Sb": [[11.404, 8.435, 6.917], [13.787, 1.672, 4.929], [10.649, 3.161, 12.673], [2.573, 4.033, 5.431], [8.969, 6.587, 9.333], [5.857, 6.611, 0.68]], "Se": [[13.812, 13.149, 7.485], [8.853, 12.159, 3.82], [3.087, 0.699, 7.968], [0.791, 0.329, 10.754], [11.262, 0.995, 9.74], [12.724, 6.371, 7.931], [13.755, 7.73, 11.362], [12.692, 1.585, 13.208], [7.425, 1.186, 13.752], [11.818, 4.56, 10.819], [14.0, 9.926, 8.534], [12.259, 9.707, 0.629], [8.958, 7.584, 6.921], [5.25, 3.811, 12.289], [2.146, 1.785, 4.22], [5.545, 8.827, 2.032], [2.183, 7.337, 8.549], [4.107, 0.258, 12.023]], "Si": [[12.984, 11.748, 14.036], [11.684, 13.894, 7.889], [6.719, 8.855, 11.468], [7.138, 13.494, 0.993], [3.696, 12.834, 7.065], [8.085, 14.164, 3.04], [1.958, 9.475, 7.739], [5.239, 1.75, 13.354], [12.73, 0.25, 11.336], [5.882, 10.504, 0.513], [10.574, 12.832, 5.141], [13.674, 5.48, 11.803], [0.839, 0.663, 8.48], [3.091, 4.366, 12.863], [14.142, 7.715, 9.106]], "Te": [[2.003, 2.505, 0.023], [11.802, 7.851, 4.109], [0.894, 5.576, 3.85], [13.677, 5.287, 0.178], [6.164, 13.003, 6.431], [14.092, 2.813, 7.539], [8.163, 3.003, 10.315], [6.466, 1.098, 4.705], [4.838, 12.596, 1.498], [8.028, 7.628, 13.25], [10.347, 11.791, 7.439], [4.578, 5.308, 3.826], [4.715, 10.042, 12.459], [3.294, 6.768, 13.598], [3.656, 11.015, 8.819], [9.21, 7.633, 3.309], [6.169, 7.051, 9.778], [10.97, 5.099, 0.52], [8.615, 5.252, 4.576], [8.092, 3.752, 7.702], [12.552, 13.512, 1.732], [6.152, 13.222, 11.006], [5.148, 6.53, 6.275], [7.856, 3.529, 2.54], [2.311, 9.536, 5.24], [2.263, 12.321, 5.059], [1.234, 11.932, 13.383], [10.671, 1.093, 5.981], [4.276, 2.087, 1.488], [1.761, 10.816, 1.684], [8.234, 11.351, 0.163], [7.024, 0.673, 8.99], [11.703, 12.194, 11.913], [9.923, 1.644, 2.423], [10.281, 8.903, 10.544], [12.665, 4.269, 4.358], [0.377, 8.542, 1.029], [12.678, 11.985, 4.033], [1.555, 4.329, 10.82], [8.122, 10.556, 10.219], [5.337, 4.143, 7.569]]}}, "run_times": ["a learned potential's quench at 0.5 K/ps in LAMMPS, 4 melts to a run, 4 runs (400 atoms): 5,514 to 6,146 s each on 4 vCPUs (AMD EPYC).", "a learned potential's quench of 6 small cells in LAMMPS (77 atoms): 187 s on 4 vCPUs (AMD EPYC).", "r²SCAN-D3 relaxation, 6 runs (77 to 82 atoms): 105 to 981 s each on 16 vCPUs (AMD EPYC, Intel Xeon).", "r²SCAN-D3 single point, 6 runs (77 to 82 atoms): 13 to 35 s each on 16 vCPUs (AMD EPYC, Intel Xeon).", "HSE06 single point, 6 runs (77 to 82 atoms): 43 to 91 s each on 16 vCPUs (Intel Xeon)."]}